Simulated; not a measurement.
{"formula": "Cs2AgBaCl5", "space_group": "Cmc2_1", "property": "refractive index and optical absorption", "method": {"name": "r²SCAN+rVV10 by independent particles, moved to HSE06's gap, without excitons, local fields, phonons or spin–orbit coupling", "program": "dft", "known_error": "In our tests on 54 crystals with direct gaps over 1.2 eV, it missed the refractive index measured below the gap by 3% on average, while Abbe numbers were about a quarter too high, and absorption near the edge was often only half the measured."}, "notes": ["The onsets rest on HSE06's gap, which is too narrow in such halides, and leave out excitons, which lower a real edge and so take back part of that error. In our tests on five, that gap lay from 1.5 eV under the measured edge of absorption to 0.3 above it.", "The remaining notes are on the crystal's structure and ground state.", "r²SCAN+rVV10 puts Cu's and Ag's filled d levels too high, so such a compound's gap is typically 1 to 2 eV too narrow, and can close."], "caution": "The crystal's structure or ground state is in some doubt; see the notes after the results.", "values": {"refractive_index_at_long_wavelengths": 1.69, "electronic_permittivity": 2.84, "refractive_index_at_589_nm": 1.71, "refractive_index_at_589_nm_by_polarisation": {"along a": 1.73, "along b": 1.7, "along c": 1.7}, "birefringence_at_long_wavelengths": 0.026, "birefringence_at_589_nm": 0.03, "abbe_number": 42, "onset_of_direct_absorption_at_1_per_μm_eV": 4.69, "onset_above_band_gap_eV": 0.19, "onset_of_direct_absorption_at_10_per_μm_eV": 6.56, "direct_absorption_at_589_nm_per_μm": 0, "efficiency_of_an_ideal_solar_cell_0.5_μm_thick_by_direct_absorption_percent": 0.0}, "structure": {"cell": {"a": 4.627, "b": 18.864, "c": 13.852}, "sites": [["Cs", "4a", 0, 0.1084, 0], ["Cs", "4a", 0, 0.1312, 0.3526], ["Ag", "4a", 0, 0.4697, 0.2679], ["Ba", "4a", 0, 0.1866, 0.6614], ["Cl", "4a", 0, 0.0238, 0.6862], ["Cl", "4a", 0, 0.2938, 0.0204], ["Cl", "4a", 0, 0.3228, 0.31], ["Cl", "4a", 0, 0.3446, 0.6758], ["Cl", "4a", 0, 0.4847, 0.9383]], "relaxed_in": "r²SCAN+rVV10", "starting_structure": "a calculated one from the Alexandria database"}, "ground_state": {"method": "r²SCAN+rVV10", "program": "dft", "energy_above_hull_meV_per_atom": 53, "magnetic_order": "none"}, "notes_on_the_results": {"notes": ["Every transition is moved up by 1.03 eV, which makes the least direct gap 4.51 eV, as in HSE06. That is also its band gap.", "The transition across r²SCAN+rVV10's least direct gap, at Γ, is weak: its Kane energy 2|p|²/m is 0.48 eV, as a mean over polarisations (0.00 along a, 0.00 along b and 1.4 along c). The first transition at that point whose mean Kane energy is 1 eV or more lies 0.20 eV higher.", "Some polarisation reaches 1 per μm at 4.54 eV, and at 5.21 eV all of them do, a spread of 0.67 eV. By axis, it is first reached at 4.70 eV along a, 5.21 eV along b and 4.54 eV along c.", "Up to 12 eV, the mean ε₂, smoothed by 0.1 eV, has peaks of 0.43 at 5.5 eV and 3.8 at 9.0 eV.", "The remaining notes are on the crystal's structure and ground state.", "The crystal's relaxation moved far from the starting structure."]}, "run_times": {"this_property": ["HSE06 single point with band energies (18 atoms, 10 k-points, bands at 3 k-points): 15 s on 16 vCPUs (AMD EPYC).", "r²SCAN+rVV10 single point with independent-particle optics (18 atoms, 24 k-points, 196 bands, k·p interpolation between the k-points): 81 s on 4 vCPUs (AMD EPYC).", "r²SCAN+rVV10 single point with independent-particle optics (18 atoms, 24 k-points, 1 k-point for the optics, 52 empty bands): 53 s on 4 vCPUs (AMD EPYC).", "Together these used 13 vCPU-minutes."]}}